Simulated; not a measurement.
{"formula": "Cu2Al2Te3S", "space_group": "C2", "property": "lattice thermal conductivity", "of": {"temperature_K": 600}, "method": {"name": "the phonons' Boltzmann equation with three-phonon, four-phonon and isotope scattering, and wave-like tunnelling between branches, on forces from r²SCAN+rVV10", "program": "The DFT code, phono3py 4.13 and FourPhonon 1.3, with our own scripts for the force constants", "known_error": "In our test of r²SCAN near 300 K on 7 crystals with such strongly damped phonons, it was typically a factor of 1.4 from the measured value, and mostly too low."}, "notes": ["Te and S are ordered here on sites with like surroundings, over which a real sample may mix them at random. The conductivity is the ordered model's. Scattering by disorder is left out, so the disordered alloy's may be several times lower, above all where it mixes unlike masses.", "The conductivity is a mean over directions, for the perfect lattice as it is at 0 K, whether or not that survives to this temperature.", "The force constants were fitted to the forces in 178 randomly displaced supercells, with Born charges found by perturbation theory with r²SCAN.", "The strongest bonds set the cubic forces' share, which says little of a loosely held atom.", "The carriers' medians are weighted by the heat that each mode carries, and that of the free path needn't be the product of the other two. These medians follow whichever modes still carry the heat, so more scattering can raise them.", "Branches are counted from the lowest at each wavevector.", "The phonons' mesh has 1,430 wavevectors, and a listed mode's share of the heat is that of all its equivalent wavevectors together. The modes nearest Γ also stand for the longer waves that the mesh misses, so their shares, and those of the lowest frequencies, depend on the mesh. The four-phonon rates are sampled at random, so the lifetime and share of a mode that is scattered mostly that way can be far off.", "Tunnelling between branches is in the conductivity, and is left out of the shares of the heat and of the medians.", "The grains' walls are taken to scatter every phonon. The values by axis within one grain have the bulk crystal's tunnelling.", "An element's sites are numbered in the order in which the structure lists them.", "Wavevectors q are in the reciprocal axes of the conventional cell.", "The values leave out spin–orbit coupling.", "The remaining notes are on the crystal's structure and ground state.", "r²SCAN+rVV10 puts Cu's and Ag's filled d levels too high, so such a compound's gap is typically 0.6 to 1.1 eV too narrow, and can close."], "caution": "Some of these results are doubtful; see the notes after them.", "structure": {"cell": {"a": 12.879, "b": 5.823, "c": 5.836, "beta": 116.21}, "sites": [["Cu", "4c", 0.1137, 0, 0.8369], ["Al", "4c", 0.1178, 0.4522, 0.387], ["Te", "2a", 0, 0.7277, 0], ["Te", "4c", 0.2496, 0.7212, 0.7611], ["S", "2b", 0, 0.229, 0.5]], "relaxed_in": "r²SCAN+rVV10", "starting_structure": "a calculated one from the Open Quantum Materials Database"}, "values": {"conductivity_W_per_m_K": 3.4, "conductivity_by_axis_W_per_m_K": {"a": 3.6, "b": 3.1, "c": 3.5}, "isotopically_pure_conductivity_W_per_m_K": 3.4, "conductivity_in_100_nm_grains_W_per_m_K": 1.9, "conductivity_by_axis_within_one_100_nm_grain_W_per_m_K": {"a": 1.9, "b": 1.9, "c": 1.9}, "frequency_below_which_heat_is_carried_in_100_nm_grains_cm-1": {"50%": 44, "90%": 83}, "percent_of_heat_by_the_lowest_three_branches_in_100_nm_grains": 81, "lattice_thermal_diffusivity_mm2_per_s": 2.1, "isochoric_heat_capacity_MJ_per_m3_K": 1.65, "heat_carriers": {"median_free_path_nm": 80, "median_speed_km_per_s": 2.3, "median_lifetime_ps": 33, "percent_of_heat_capacity_that_carries_half_the_heat": 0.54}, "frequency_below_which_heat_is_carried_cm-1": {"50%": 33, "90%": 64}, "percent_of_heat_by_frequency_cm-1": {"0 to 20": 21, "20 to 30": 20, "30 to 40": 23, "40 to 50": 18, "50 to 60": 7, "60 to 70": 2, "70 to 80": 2, "80 to 90": 1, "over 90": 5}, "percent_of_heat_by_branch": {"1": 37, "2": 30, "3": 22, "4": 1, "5": 2, "6": 1, "7 to 24": 6}, "modes_that_carry_the_most_heat": [{"branch": 3, "at": "q = (1/5, 0, 0)", "equivalent_wavevectors": 2, "frequency_cm-1": 24, "speed_km_per_s": 4.1, "lifetime_ps": 83, "percent_of_heat": 2.4}, {"branch": 3, "at": "q = (0, 1/13, 0)", "equivalent_wavevectors": 2, "frequency_cm-1": 18, "speed_km_per_s": 4.1, "lifetime_ps": 100, "percent_of_heat": 2.2}, {"branch": 3, "at": "q = (1/5, 1/13, 0)", "equivalent_wavevectors": 4, "frequency_cm-1": 33, "speed_km_per_s": 4.3, "lifetime_ps": 42, "percent_of_heat": 2.1}, {"branch": 3, "at": "q = (0, 0, 1/11)", "equivalent_wavevectors": 2, "frequency_cm-1": 26, "speed_km_per_s": 4.4, "lifetime_ps": 60, "percent_of_heat": 2.1}, {"branch": 1, "at": "q = (1/5, 0, −1/11)", "equivalent_wavevectors": 2, "frequency_cm-1": 13, "speed_km_per_s": 2.4, "lifetime_ps": 200, "percent_of_heat": 2.1}, {"branch": 3, "at": "q = (0, 1/13, 1/11)", "equivalent_wavevectors": 4, "frequency_cm-1": 34, "speed_km_per_s": 4.5, "lifetime_ps": 35, "percent_of_heat": 2.0}, {"branch": 1, "at": "q = (1/5, 0, 0)", "equivalent_wavevectors": 2, "frequency_cm-1": 16, "speed_km_per_s": 2.7, "lifetime_ps": 160, "percent_of_heat": 2.0}, {"branch": 3, "at": "q = (1/5, 0, −1/11)", "equivalent_wavevectors": 2, "frequency_cm-1": 28, "speed_km_per_s": 4.4, "lifetime_ps": 53, "percent_of_heat": 1.8}], "heat_capacity_weighted_anharmonic_linewidth_percent_of_frequency": 4.8, "that_linewidth_without_four_phonon_scattering_percent": 1.9, "cubic_forces_at_classical_thermal_displacements_percent_of_harmonic": 29, "four_phonon_percent_of_heat_carrying_phonons_scattering": 24, "tunnelling_percent_of_conductivity": 3}, "ground_state": {"method": "r²SCAN+rVV10", "program": "dft", "energy_above_hull_meV_per_atom": 33, "magnetic_order": "none"}, "notes_on_the_results": {"notes": ["The conductivity would be 34% higher without four-phonon scattering, and 1% lower in the relaxation-time approximation.", "Our own correction for the longest sound waves, which phono3py's mesh samples poorly, gives 14% of the conductivity.", "Tunnelling isn't calculated again for the mean values without four-phonon scattering, with one isotope of each element and in grains, but is held at 0.11 W/(m K).", "By the fitted force constants, the lowest optical mode at Γ is 63 cm⁻¹, with 48% of its kinetic energy on Te (29% on Te2 and 19% on Te1) and 46% on Cu; and the lowest mode of the waves that double the cell, at q = (1/2, 1/2, 1/2), is 48 cm⁻¹, with 63% of its kinetic energy on Te (54% on Te2) and 33% on Cu.", "At 600 K its phonons are strongly damped. Heat then also shifts their frequencies, which is left out, and can change the value by a third or more.", "A separate calculation of its harmonic spectrum, by frozen waves, found no imaginary mode at its own wavevectors."]}, "run_times": {"this_property": ["Drawing of randomly displaced supercells: 2 s on 4 vCPUs (AMD EPYC).", "r²SCAN+rVV10 single point, 144 runs: from 7 s (32 atoms, 9 k-points) to 20 s (40 atoms, 12 k-points) on 16 vCPUs (AMD EPYC), summing to 29 min.", "r²SCAN+rVV10 single point, 38 runs (24 atoms): from 16 s (9 k-points) to 36 s (12 k-points) on 4 vCPUs (AMD EPYC), summing to 15 min.", "r²SCAN DFPT permittivity and Born charges with their ground state (8 atoms, 128 k-points, further k-points of its own for the field's response): 69 s on 16 vCPUs (AMD EPYC).", "phono3py and FourPhonon, phonon Boltzmann transport with three-phonon scattering and randomly sampled four-phonon processes, after a fit of force constants to given forces (8 atoms, 1,430 three-phonon q-points): 5.6 min on 16 vCPUs (AMD EPYC).", "Together these used 11 vCPU-hours."]}}